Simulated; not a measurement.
{"formula": "LiDyW2O8", "space_group": "P2/c", "property": "phonon spectrum", "method": {"name": "harmonic phonons by finite displacements in r²SCAN", "program": "Our DFT code for the forces and phonopy 4.13 for the interpolation, with our own scripts for the force constants and sums", "known_error": "In our tests of r²SCAN, 11 of 136 crystals with a measured structure had an imaginary mode, and in 7 crystals whose lowest mode was at 20i to 73i cm⁻¹, VASP's lay within 9 cm⁻¹ of it."}, "notes": ["The LO–TO splitting is from Born charges and ε∞ found by perturbation theory in our DFT code with r²SCAN.", "The optical frequencies at Γ are without the shift of the longitudinal modes.", "The zone's boundary is listed only where a wave doubles the cell.", "A negative frequency is an imaginary one.", "Wavevectors q are in the reciprocal axes of the conventional cell.", "Our tests of these vibrations against measurement had no crystal with a partly filled 4f shell in the core.", "The values leave out spin–orbit coupling.", "The remaining notes are on the crystal's structure and ground state.", "Dy is calculated as trivalent, with its 4f electrons held in the core, so their moment and levels are left out. Its PAW file is pslibrary's, regenerated with an added f projector that was set by agreement with VASP.", "The gap in r²SCAN is usually too narrow, but the 4f levels that are left out, above all Pr's and Tb's, can really lie inside a wide gap, and make the real one narrower still.", "The ground state's values with spin–orbit coupling are our DFT code's without it, plus the changes that VASP finds in r²SCAN, since our DFT code can't add it with our PAW files that hold 4f electrons in the core."], "caution": "Some of these results are doubtful; see the notes after them.", "values": {"has_imaginary_modes": null, "highest_frequency_cm-1": 934, "optical_frequencies_at_gamma_cm-1": [-12, 40, 69, 77, 105, 106, 114, 114, 129, 138, 144, 145, 156, 156, 179, 202, 207, 208, 216, 229, 230, 230, 243, 247, 251, 265, 273, 278, 285, 287, 297, 301, 307, 316, 326, 331, 348, 351, 352, 369, 369, 384, 385, 432, 437, 439, 459, 465, 482, 488, 513, 551, 555, 576, 613, 704, 706, 716, 718, 718, 734, 793, 793, 799, 887, 893, 907, 921, 922], "highest_longitudinal_frequency_at_gamma_cm-1": 934, "frequencies_at_zone_boundary_cm-1": {"q = (0, 1/2, 0)": [16, 35, 41, 57, 75, 83, 95, 99, 101, 113, 113, 127, 134, 135, 142, 158, 159, 163, 193, 200, 215, 225, 228, 231, 238, 239, 245, 250, 271, 280, 281, 284, 291, 306, 312, 325, 328, 333, 333, 346, 348, 351, 381, 382, 394, 398, 402, 425, 438, 454, 479, 480, 483, 530, 551, 554, 587, 627, 699, 705, 715, 732, 738, 782, 793, 794, 812, 883, 890, 917, 926, 929], "q = (0, 0, 1/2)": [22, 22, 31, 31, 72, 72, 80, 80, 101, 101, 127, 127, 144, 144, 151, 151, 172, 172, 204, 204, 215, 215, 227, 227, 240, 240, 256, 256, 260, 260, 280, 280, 294, 294, 309, 309, 327, 327, 355, 355, 361, 361, 363, 363, 390, 390, 433, 433, 450, 450, 483, 483, 506, 506, 553, 553, 605, 605, 705, 705, 717, 717, 728, 728, 796, 796, 889, 889, 911, 911, 922, 922], "q = (1/2, 0, 0)": [34, 59, 63, 69, 78, 79, 89, 110, 111, 122, 123, 128, 132, 156, 168, 173, 178, 178, 187, 188, 196, 214, 221, 227, 234, 249, 250, 262, 268, 271, 274, 288, 291, 303, 309, 316, 325, 329, 331, 337, 352, 355, 355, 372, 373, 404, 415, 429, 444, 464, 466, 476, 495, 510, 554, 554, 605, 690, 694, 703, 731, 735, 740, 768, 783, 803, 831, 881, 893, 905, 905, 908], "q = (1/2, 1/2, 0)": [40, 46, 61, 70, 77, 95, 100, 105, 114, 118, 126, 128, 134, 150, 161, 161, 174, 186, 199, 204, 212, 213, 219, 220, 234, 251, 257, 260, 262, 269, 281, 289, 290, 295, 307, 313, 315, 320, 332, 337, 355, 358, 374, 381, 404, 405, 419, 428, 434, 450, 482, 484, 486, 505, 551, 554, 623, 648, 674, 695, 725, 731, 734, 785, 796, 803, 824, 861, 894, 900, 902, 924], "q = (0, 1/2, 1/2)": [41, 41, 61, 61, 70, 70, 88, 88, 111, 111, 125, 125, 132, 132, 147, 147, 157, 157, 196, 196, 216, 216, 231, 231, 238, 238, 253, 253, 271, 271, 288, 288, 307, 307, 312, 312, 332, 332, 338, 338, 348, 348, 386, 386, 396, 396, 413, 413, 440, 440, 481, 481, 507, 507, 553, 553, 609, 609, 701, 701, 725, 725, 752, 752, 797, 797, 846, 846, 912, 912, 925, 925], "q = (1/2, 1/2, 1/2)": [42, 42, 71, 71, 77, 77, 111, 111, 119, 119, 123, 123, 138, 138, 165, 165, 174, 174, 202, 202, 212, 212, 219, 219, 244, 244, 257, 257, 272, 272, 286, 286, 289, 289, 305, 305, 320, 320, 334, 334, 367, 367, 371, 371, 405, 405, 420, 420, 442, 442, 485, 485, 497, 497, 553, 553, 633, 633, 685, 685, 728, 728, 755, 755, 812, 812, 834, 834, 897, 897, 916, 916], "q = (1/2, 0, 1/2)": [46, 46, 71, 71, 75, 75, 90, 90, 122, 122, 133, 133, 138, 138, 170, 170, 179, 179, 190, 190, 207, 207, 225, 225, 233, 233, 260, 260, 263, 263, 288, 288, 296, 296, 314, 314, 325, 325, 337, 337, 354, 354, 360, 360, 389, 389, 422, 422, 452, 452, 474, 474, 503, 503, 555, 555, 638, 638, 701, 701, 727, 727, 750, 750, 820, 820, 845, 845, 900, 900, 907, 907]}, "dispersion_cm-1": {"(ζ, 0, 0)": {"ζ = 0": [-10, 0, 0, 0, 40, 69, 77, 105, 106, 114, 115, 129, 138, 144, 145, 156, 159, 179, 202, 207, 208, 217, 229, 230, 230, 247, 247, 265, 268, 273, 278, 287, 297, 301, 307, 316, 316, 331, 339, 349, 351, 352, 369, 372, 385, 394, 432, 438, 439, 459, 471, 482, 488, 513, 551, 555, 613, 693, 704, 706, 718, 718, 734, 785, 793, 795, 799, 887, 897, 907, 921, 922], "ζ = 1/4*": [21, 43, 50, 65, 73, 80, 87, 87, 95, 117, 122, 134, 136, 139, 159, 161, 176, 179, 188, 195, 212, 213, 227, 230, 236, 241, 255, 258, 260, 270, 281, 287, 291, 302, 309, 314, 320, 334, 339, 340, 353, 360, 362, 371, 384, 391, 428, 429, 442, 459, 474, 485, 498, 500, 554, 554, 602, 685, 697, 716, 722, 729, 734, 776, 790, 800, 811, 888, 898, 899, 916, 917], "ζ = 1/2": [34, 59, 63, 69, 78, 79, 89, 110, 111, 122, 123, 128, 132, 156, 168, 173, 178, 178, 187, 188, 196, 214, 221, 227, 234, 249, 250, 262, 268, 271, 274, 288, 291, 303, 309, 316, 325, 329, 331, 337, 352, 355, 355, 372, 373, 404, 415, 429, 444, 464, 466, 476, 495, 510, 554, 554, 605, 690, 694, 703, 731, 735, 740, 768, 783, 803, 831, 881, 893, 905, 905, 908]}, "(0, ζ, 0)": {"ζ = 0": [-12, 0, 0, 0, 51, 69, 77, 105, 106, 114, 119, 138, 140, 144, 145, 156, 156, 179, 207, 208, 209, 216, 229, 230, 233, 243, 247, 251, 271, 273, 278, 285, 287, 297, 301, 307, 316, 326, 334, 349, 352, 369, 369, 369, 384, 407, 432, 437, 439, 465, 465, 482, 488, 546, 551, 555, 576, 616, 704, 706, 716, 718, 734, 793, 793, 793, 799, 893, 907, 917, 921, 934], "ζ = 1/4*": [18, 26, 35, 40, 59, 68, 82, 100, 106, 114, 125, 131, 137, 140, 148, 153, 156, 169, 203, 205, 209, 222, 227, 229, 233, 241, 245, 259, 263, 276, 285, 285, 295, 299, 299, 308, 328, 330, 337, 341, 351, 364, 377, 378, 384, 401, 418, 432, 435, 460, 475, 481, 486, 539, 551, 555, 582, 622, 701, 706, 714, 726, 736, 785, 793, 797, 804, 887, 903, 913, 926, 930], "ζ = 1/2": [16, 35, 41, 57, 75, 83, 95, 99, 101, 113, 113, 127, 134, 135, 142, 158, 159, 163, 193, 200, 215, 225, 228, 231, 238, 239, 245, 250, 271, 280, 281, 284, 291, 306, 312, 325, 328, 333, 333, 346, 348, 351, 381, 382, 394, 398, 402, 425, 438, 454, 479, 480, 483, 530, 551, 554, 587, 627, 699, 705, 715, 732, 738, 782, 793, 794, 812, 883, 890, 917, 926, 929]}, "(0, 0, ζ)": {"ζ = 0": [0, 0, 0, 22, 40, 69, 77, 105, 114, 115, 116, 129, 138, 144, 145, 156, 170, 179, 202, 207, 208, 216, 229, 230, 230, 246, 247, 251, 265, 273, 278, 285, 287, 301, 307, 316, 317, 331, 349, 351, 352, 363, 369, 369, 385, 390, 432, 439, 440, 459, 482, 488, 496, 513, 551, 555, 599, 613, 704, 706, 717, 718, 718, 734, 793, 799, 887, 890, 907, 915, 921, 922], "ζ = 1/4*": [13, 18, 24, 37, 42, 70, 75, 100, 105, 110, 122, 128, 140, 146, 147, 155, 170, 177, 202, 207, 211, 216, 226, 229, 234, 244, 250, 254, 263, 268, 279, 283, 288, 301, 305, 313, 321, 331, 349, 353, 357, 361, 367, 368, 386, 391, 432, 437, 442, 457, 482, 486, 500, 511, 552, 554, 600, 610, 705, 705, 717, 717, 722, 732, 794, 798, 888, 890, 908, 914, 921, 922], "ζ = 1/2": [22, 22, 31, 31, 72, 72, 80, 80, 101, 101, 127, 127, 144, 144, 151, 151, 172, 172, 204, 204, 215, 215, 227, 227, 240, 240, 256, 256, 260, 260, 280, 280, 294, 294, 309, 309, 327, 327, 355, 355, 361, 361, 363, 363, 390, 390, 433, 433, 450, 450, 483, 483, 506, 506, 553, 553, 605, 605, 705, 705, 717, 717, 728, 728, 796, 796, 889, 889, 911, 911, 922, 922]}}, "density_of_states": {"bin_width_cm-1": 50, "percent_of_modes": [3, 7, 9, 7, 9, 10, 9, 7, 6, 5, 1, 3, 2, 2, 5, 3, 3, 3, 4], "percent_imaginary": "<0.1"}, "mean_frequency_cm-1": null, "zero_point_energy_meV_per_atom": null, "vibrational_entropy_J_per_K_mol_atoms": null, "isochoric_heat_capacity_J_per_K_mol_atoms": null}, "structure": {"cell": {"a": 4.983, "b": 5.837, "c": 10.857, "beta": 113.33}, "sites": [["Li", "2e", 0, 0.2567, 0.25], ["Dy", "2f", 0.5, 0.6968, 0.25], ["W", "4g", 0.2659, 0.1817, 0.0185], ["O", "4g", 0.1445, 0.1089, 0.5946], ["O", "4g", 0.2259, 0.3724, 0.1374], ["O", "4g", 0.2893, 0.3711, 0.894], ["O", "4g", 0.3561, 0.0832, 0.3854]], "relaxed_in": "r²SCAN", "starting_structure": "a calculated one from the Materials Project"}, "ground_state": {"method": "r²SCAN", "program": "our DFT code", "energy_above_hull_meV_per_atom": 0, "magnetic_order_without_4f_moments": "none"}, "notes_on_the_results": {"notes": ["The force constants are from frozen waves at 12 distinct wavevectors, on a superlattice that is at least 11 Å across. One more wave was calculated, where the interpolation was imaginary.", "It isn't settled whether any mode is imaginary. The lowest calculated mode is 12i cm⁻¹ at Γ. That mode's stiffness is within the calculation's noise of zero. It has 47% of its kinetic energy on W, 34% on O and 19% on Dy. O moves furthest.", "The sums over the modes don't count as values, since they need every mode to be real, which is in doubt. With every imaginary mode taken as a real one of the same size, the sums over the zone give a mean frequency of 381 cm⁻¹, a zero-point energy of 70.9 meV per atom, and at 298 K an entropy of 20.5 and a heat capacity of 18.5 J/(K·mol of atoms). The lowest gap in the spectrum runs from 556 to 576 cm⁻¹.", "The dispersion's lines are in the reciprocal axes of the conventional cell, and run from Γ up to the wave that doubles the primitive cell. A point with * is interpolated, which is least sure for the lowest branches, and can make a real mode imaginary. At ζ = 0 the longitudinal modes have their shift for that direction. Here the interpolation may well make the lowest modes too soft."]}, "run_times": {"this_property": ["Our DFT code, r²SCAN single point, 40 runs (24 atoms): from 18 s to 50 s (both of those: 32 k-points) on 4 vCPUs, summing to 22 min.", "Our DFT code, r²SCAN single point, 235 runs: from 13 s (48 atoms, 16 k-points) to 2.8 min (144 atoms, 9 k-points) on 16 vCPUs, summing to 2.9 h.", "Our DFT code, r²SCAN DFPT permittivity and Born charges with their ground state (24 atoms, 36 k-points): 83 s on 16 vCPUs (AMD EPYC).", "phonopy, phonon spectrum and thermal properties from given force constants (24 atoms): 26 s on 4 vCPUs (Intel Xeon).", "phonopy, phonon density of states from given force constants (24 atoms): 6 s on 4 vCPUs (Intel Xeon).", "phonopy, phonon dispersion from given force constants (24 atoms): 2 s on 4 vCPUs (Intel Xeon).", "Together these used 48 vCPU-hours."]}}